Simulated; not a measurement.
{"formula": "HfZr2N", "space_group": "Immm", "property": "relaxed structure and formation energy", "method": {"name": "r²SCAN", "program": "dft", "known_error": "On compounds other than oxides and halides in our tests, it missed measured formation enthalpies by 0.06 eV per atom and volumes by 1.6% on average. Its competing phases and elements may have used one too. Put on one zero, their energies agreed within 0.13 meV per atom in nine of ten, but about one magnetic run in fifty ended in another state."}, "notes": ["A learned potential took the relaxation's first steps, and DFT finished it. No distortion of lower symmetry was looked for, except any that an order of spins or orbitals brings, so the crystal may be unstable against one.", "The values with spin–orbit coupling rest on a further run, with no atom moved. All the others leave it out.", "The hull is built from a list of measured and predicted phases of these elements, in the same method. Most of those were relaxed by a learned potential and then loosely by DFT, which in a few left the potential's cell as it was.", "In our tests the cohesive energies of 22 transition metals missed by 0.4 eV per atom on average, and a compound carries its elements' errors in proportion.", "The states at the Fermi level are averaged over about 0.1 eV.", "The formation energy is relative to hcp Hf, ω-Zr (lower in r²SCAN than its usual form) and N₂ molecules."], "structure": {"cell": {"a": 3.35, "b": 4.384, "c": 9.868}, "sites": [["Hf", "2a", 0, 0, 0], ["Zr", "4i", 0, 0, 0.3449], ["N", "2d", 0.5, 0, 0.5]], "relaxed_in": "r²SCAN", "before_relaxation": {"source": "a calculated one from the Alexandria database", "space_group": "Immm", "cell": {"a": 3.36, "b": 4.399, "c": 9.891}, "sites": [["Hf", "2a", 0, 0, 0], ["Zr", "4i", 0, 0, 0.3444], ["N", "2d", 0.5, 0, 0.5]]}}, "values": {"formation_energy_eV_per_atom": -1.014, "energy_above_hull_meV_per_atom": 31, "cohesive_energy_eV_per_atom": 6.65, "band_gap_eV": 0.0, "states_at_fermi_level_per_eV_per_atom": 0.45, "unenhanced_sommerfeld_coefficient_mJ_per_K2_per_mol_of_atoms": 1.07, "density_g_per_cm3": 8.59, "volume_Å3_per_atom": 18.12, "magnetic_order": "none", "formation_energy_with_spin_orbit_eV_per_atom": -1.014, "band_gap_with_spin_orbit_eV": 0.0, "states_at_fermi_level_with_spin_orbit_per_eV_per_atom": 0.45, "dimensions_of_bonding": 3, "is_polar": false, "nearest_neighbours_Å": {"Hf–N": 2.19, "Zr–N": 2.27}, "neighbours": {"Hf": "2 N at 2.19 Å (180° apart), 10 Zr (8 at 3.15 and 2 at 3.40 Å) and 2 Hf at 3.35 Å", "Zr": "2 N at 2.27 Å (95° apart), 7 Zr (1 at 3.06, 4 at 3.33 and 2 at 3.35 Å) and 5 Hf (4 at 3.15 and 1 at 3.40 Å)", "N": "2 Hf at 2.19 Å and 4 Zr at 2.27 Å [NHf₂Zr₄ octahedron, angles 85 to 95°]"}, "lowest_mixture_of_other_formulas": [{"formula": "Zr2N", "space_group": "P4_2/mnm", "share_of_atoms": 0.562, "formation_energy_eV_per_atom": -1.38, "structure_is_from": "the Materials Project"}, {"formula": "Hf3N", "space_group": "P6_322", "share_of_atoms": 0.25, "formation_energy_eV_per_atom": -1.051, "structure_is_from": "Alexandria"}, {"formula": "HfZr2", "space_group": "P6/mmm", "share_of_atoms": 0.188, "formation_energy_eV_per_atom": -0.03, "structure_is_from": "OQMD"}], "energy_above_that_mixture_meV_per_atom": 31}, "notes_on_the_results": {"notes": ["Another structure of this formula, one from Alexandria in space group Cmc2_1, lies 15 meV per atom below the crystal. That structure has a formation energy of −1.029 eV per atom and 17.9 Å³ per atom, and is listed with 8 atoms in its primitive cell. On its own mesh of k-points, that structure's gap is zero in r²SCAN.", "No lower state came from starting with parallel spins."]}, "run_times": {"relaxation_and_ground_state": ["The learned potential PET-MAD, first guess at the structure, which DFT may not use (4 atoms): 11 s on 4 vCPUs (AMD EPYC).", "r²SCAN single point, 4 runs (4 atoms): from 7 s (128 k-points, spin-polarised) to 16 s (480 k-points, spin-polarised, light settings) on 4 vCPUs (AMD EPYC), summing to 45 s.", "r²SCAN relaxation (4 atoms, 540 k-points, 5 steps): 13 s on 4 vCPUs (AMD EPYC).", "r²SCAN relaxation (4 atoms, 3,000 k-points, 5 steps): 14 s on 16 vCPUs (AMD EPYC).", "r²SCAN single point with band energies (4 atoms, 576 k-points, bands at 478 k-points): 15 s on 4 vCPUs (AMD EPYC).", "r²SCAN single point with density of states (4 atoms, 1,944 k-points): 30 s on 4 vCPUs (AMD EPYC).", "r²SCAN+SOC single point with density of states (4 atoms, 1,944 k-points): 18 s on 16 vCPUs (AMD EPYC).", "Together these used 16 vCPU-minutes."]}}